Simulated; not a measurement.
{"property": "core-level binding energies and their shifts (XPS)", "surface": "bare Pd(111)", "species": "SiMe2(NMe2)2 (bis(dimethylamino)dimethylsilane), adsorbed whole. 2 of its N are each bonded to 1 Pd of the surface.", "structure_from": "r²SCAN+rVV10 in our DFT code relaxed it, after a search with a learned potential. It's the lowest structure found in which the adsorbate stays whole, and its reactions, which may lead lower, weren't searched for. In that functional it lies at -1.96 eV from the clean slab and the free adsorbate.", "series": ["Core levels after adsorption of SiMe2(NMe2)2 on the close-packed faces of bare metals, changing the metal"], "slab": "The slab was cut from the bulk crystal, with 4 atomic layers. The lowest 2 are held at the bulk's places. Here its cell has 64 Pd, Si, 6 C, 18 H and 2 N in all, on 1.05 nm², which makes 0.95 of the added species per nm².", "definition": "A binding energy is the energy that takes one electron out of that atom's core shell, with the other electrons relaxed and the nuclei held, as in the main line of an X-ray photoelectron spectrum (XPS). It counts from the Fermi level. For a shift from a gas, the clean face's work function is added. A shift is this line less the other, so that a positive one is a higher binding energy. Its initial-state part is the change in the depth of the shell's Kohn–Sham level without a hole, and its final-state part is the rest, which is negative where the hole is better screened. Satellites, multiplets and vibrations are left out.", "method": "Plane-wave PAW DFT in VASP 6.6.1, in r²SCAN, RPBE and PBEsol, all on that one structure, with a cutoff of 450 eV, real-space projectors, Gaussian smearing of 0.15 eV, a shifted 3×3 mesh, and the Coulomb kernel cut off across the vacuum. The PAW files are Pd, Si_GW, C, H and N_GW. Each energy is the difference of two self-consistent total energies, with and without the hole (ΔSCF). The hole is spherical and has no spin, and the rest of the core is frozen. The runs have no spin. The electron goes to the Fermi level. Our own classical correction, for a charge and its mirror image with the calculated dipole, takes out the repulsion of the hole's periodic images. Charges are Bader's, from critic2, and count the hole's own. They're only a rough guide to a shift, since a hole makes its atom's basin swell, and the border between two atoms of one element moves easily. So a species' gain of Bader electrons overstates what the hole draws from the slab, most of all where its atom is bonded to the surface. A bond here is a distance within about 0.4 Å of the sum of two covalent radii.", "scale": "The calculation gives only differences, so each functional is made to match one measured line of each element, which no shift depends on: Si 2p3/2 at 107.1 eV in SiH4 gas (our estimate from the 107.3 eV that Ozaki et al., 2016 give for Si 2p, which we take for the doublet's centre); N 1s at 405.52 eV in NH3 gas (as given by Jana and Herbert, 2023); C 1s at 290.84 eV in CH4 gas (as given by Wang and Chong, 2025); Pd 3d5/2 at 335.08 eV from the Fermi level in palladium (as given by NIST Technical Note 1289).", "known_errors": "Our lab check was on faces of metals, clean and with atoms or small molecules. r²SCAN missed 19 measured shifts of the substrate's own top atoms by 0.07 eV on average, or 20% of their mean size (RPBE by 0.06 eV and PBEsol by 0.06 eV), and by 0.1 at most, and had the right sign in 15 of the 15 of 0.2 eV or more. It missed 34 binding energies by 0.20 eV on average, or 0.05% (RPBE by 0.26 eV and PBEsol by 0.27 eV), and by 0.7 at most. In a change of those from one species or surface to another it missed by 0.29 eV, or 23% of the changes' mean size. That met our own marks. It had no case like this one, with such a species on this sort of substrate, so these values' errors may be larger. On the molecules by which we chose the PAW files, r²SCAN's shifts differed on average from those of all-electron PySCF, whose whole core relaxes, by 0.18 eV for Si (7%; 6 molecules; 0.11 eV in the final-state part alone), 0.04 eV for N (1%; 8 molecules; 0.02 eV in the final-state part alone), 0.05 eV for C (1%; 10 molecules; 0.03 eV in the final-state part alone) and 0.12 eV for Pd (in a shift of only 0.0; 2 molecules; 0.01 eV in the final-state part alone). In tests on Al, Cu or Ru, a line moved by 0.02 eV on average and 0.07 at most with the holes twice as far apart, at the same coverage (6 holes, in PBEsol); by 0.01 eV on average and 0.02 at most with a finer k-mesh (6 holes, in PBEsol); by 0.04 eV on average and 0.14 at most with a cutoff of 600 eV and exact projectors (6 holes, in r²SCAN). At the top of a tall species the holes' distance moved one by 0.11 eV. No thicker slab of a metal was tested. No shift of a surface species from a free molecule was checked against measurements, and such a one also has the error of the face's vacuum level. The lines are for this coverage, and include the field of the species in the other cells. In three PBEsol tests outside metals, a quarter of the coverage moved a line by 0.14 to 0.37 eV, or 14 to 27% of the species' change to the vacuum level. A line also depends on its structure: bonds 0.02 Å shorter moved one molecule's Hf 4f by 0.22 eV.", "substrate": {"about": "Its own lines are of a hole in a supercell of 64 atoms of the bulk crystal, at the slab's calculated lattice. The scales' crystals have lattices of their own, so even a pure metal's line can differ a little from the one that sets its scale.", "binding_energy_eV": {"Pd 3d5/2": {"r²SCAN": 335.09, "RPBE": 335.09, "PBEsol": 335.09}}, "clean_face's_work_function_eV": {"r²SCAN": 5.28, "RPBE": 5.08, "PBEsol": 5.4}, "work_function_with_the_species_in_r²SCAN_eV": 3.42}, "lines": [{"line": "Si 2p3/2", "atom": "Si1", "which_is": "Si in SiMe2(NMe2)2, bonded to 2 N and 2 C", "atoms_like_it_with_itself": 1, "bond_lengths_ang": {"N": [1.79, 1.8], "C": [1.85, 1.87]}, "height_over_the_clean_face's_outermost_heavy_atom_ang": 3.2, "binding_energy_eV": {"r²SCAN": 101.5, "RPBE": 101.44, "PBEsol": 101.34}, "shifts": [{"from": "free SiMe2(NMe2)2's Si bonded to 2 N and 2 C", "eV": {"r²SCAN": 0.84, "RPBE": 0.66, "PBEsol": 0.83}, "initial-state_part_in_r²SCAN_eV": 2.74, "final-state_part_in_r²SCAN_eV": -1.9}], "in_r²SCAN": {"bader_charge_without_and_with_the_hole_e": [2.9, 2.3], "species'_gain_of_bader_electrons_with_the_hole": 0.5, "correction_for_the_hole's_images_already_included_eV": -0.07}}, {"line": "N 1s", "atom": "N2", "which_is": "N in SiMe2(NMe2)2, bonded to 2 C and Si, and to Pd of the surface", "atoms_like_it_with_itself": 2, "bond_lengths_ang": {"C": [1.48, 1.48], "Si": [1.79], "surface Pd": [2.28]}, "height_over_the_clean_face's_outermost_heavy_atom_ang": 2.4, "binding_energy_eV": {"r²SCAN": 399.13, "RPBE": 399.13, "PBEsol": 399.2}, "shifts": [{"from": "free SiMe2(NMe2)2's N bonded to 2 C and Si", "eV": {"r²SCAN": 0.76, "RPBE": 0.61, "PBEsol": 0.79}, "initial-state_part_in_r²SCAN_eV": 3.33, "final-state_part_in_r²SCAN_eV": -2.57}], "in_r²SCAN": {"bader_charge_without_and_with_the_hole_e": [-1.41, -1.29], "species'_gain_of_bader_electrons_with_the_hole": 0.48, "correction_for_the_hole's_images_already_included_eV": -0.04}}, {"line": "C 1s", "atom": "C3", "which_is": "C in SiMe2(NMe2)2, bonded to 3 H and N", "atoms_like_it_with_itself": 4, "bond_lengths_ang": {"H": [1.09, 1.1, 1.1], "N": [1.48]}, "height_over_the_clean_face's_outermost_heavy_atom_ang": 2.8, "binding_energy_eV": {"r²SCAN": 285.47, "RPBE": 285.41, "PBEsol": 285.31}, "shifts": [{"from": "free SiMe2(NMe2)2's C bonded to 3 H and N", "eV": {"r²SCAN": -0.29, "RPBE": -0.48, "PBEsol": -0.3}, "initial-state_part_in_r²SCAN_eV": 2.06, "final-state_part_in_r²SCAN_eV": -2.35}], "in_r²SCAN": {"bader_charge_without_and_with_the_hole_e": [0.28, -0.81], "species'_gain_of_bader_electrons_with_the_hole": 0.46, "correction_for_the_hole's_images_already_included_eV": -0.04}}, {"line": "C 1s", "atom": "C4", "which_is": "C in SiMe2(NMe2)2, bonded to 3 H and Si", "atoms_like_it_with_itself": 2, "bond_lengths_ang": {"H": [1.09, 1.09, 1.1], "Si": [1.85]}, "height_over_the_clean_face's_outermost_heavy_atom_ang": 3.1, "binding_energy_eV": {"r²SCAN": 284.23, "RPBE": 284.22, "PBEsol": 284.16}, "shifts": [{"from": "free SiMe2(NMe2)2's C bonded to 3 H and Si", "eV": {"r²SCAN": -0.07, "RPBE": -0.25, "PBEsol": -0.08}, "initial-state_part_in_r²SCAN_eV": 2.04, "final-state_part_in_r²SCAN_eV": -2.11}], "in_r²SCAN": {"bader_charge_without_and_with_the_hole_e": [-0.81, -1.45], "species'_gain_of_bader_electrons_with_the_hole": 0.45, "range_of_the_like_atoms'_initial-state_shifts_from_this_one_eV": [0.0, 0.17], "correction_for_the_hole's_images_already_included_eV": -0.06}}, {"line": "Pd 3d5/2", "atom": "Pd5", "which_is": "surface Pd bonded to 9 Pd, and to N of the species", "atoms_like_it_with_itself": 2, "bond_lengths_ang": {"Pd": "2.76 to 2.85", "species N": [2.27]}, "height_over_the_clean_face's_outermost_heavy_atom_ang": 0.1, "binding_energy_eV": {"r²SCAN": 335.12, "RPBE": 335.08, "PBEsol": 335.1}, "shifts": [{"from": "the substrate's own line", "eV": {"r²SCAN": 0.03, "RPBE": -0.01, "PBEsol": 0.01}, "initial-state_part_in_r²SCAN_eV": 0.05, "final-state_part_in_r²SCAN_eV": -0.02}], "in_r²SCAN": {"bader_charge_without_and_with_the_hole_e": [0.09, 0.24], "correction_for_the_hole's_images_already_included_eV": 0.0}}], "agreement_of_the_functionals": {"shifts_whose_sign_they_agree_on": 3, "shifts_whose_sign_they_disagree_on": 0, "other_shifts_within_0.1_eV_of_zero_in_one_or_more": 2, "their_mean_span": "0.15 eV, or 39% of the shifts' mean size"}, "clean_face's_top_atoms'_binding_energies_in_r²SCAN_eV": ["Pd bonded to 9 Pd, 0.0 Å deep: 334.83", "Pd bonded to 12 Pd, 2.2 Å deep: 335.02"], "structure": {"about": "In Å, with z along the outward normal. The atoms with lines are numbered, and the rest of the species and the slab's nearest atoms follow.", "cell_ang": [[11.004, 0.0, 0.0], [-5.502, 9.529, 0.0], [0.0, 0.0, 23.0]], "atoms": ["Si1 0.00 0.00 0.00", "N2 0.18 1.62 -0.74", "C3 -2.67 -0.56 -0.34", "C4 1.62 -0.90 -0.01", "Pd5 -1.19 -0.91 -3.01", "H 1.51 -1.90 0.41", "H 2.09 -1.01 -1.00", "H 2.33 -0.36 0.63", "C -0.47 0.27 1.79", "H -0.55 -0.70 2.31", "H -1.42 0.79 1.93", "H 0.30 0.84 2.31", "C -1.15 -2.40 -0.34", "N -1.31 -0.98 -0.74", "H -1.98 -2.98 -0.78", "H -0.22 -2.82 -0.73", "H -1.19 -2.52 0.75", "H -3.40 -1.19 -0.86", "H -2.86 0.47 -0.62", "H -2.82 -0.69 0.74", "C 1.49 2.21 -0.34", "C -0.86 2.59 -0.34", "H 2.32 1.60 -0.71", "H 1.56 2.31 0.76", "H 1.58 3.20 -0.79", "H -0.84 2.77 0.75", "H -1.85 2.24 -0.64", "H -0.69 3.54 -0.85", "Pd 1.58 -0.92 -3.15", "Pd 0.19 1.48 -3.01", "Pd 4.30 -5.65 -3.17", "Pd -3.97 -0.91 -3.17", "Pd -3.93 -5.65 -3.17", "Pd -2.58 -3.30 -3.17", "Pd 0.20 -3.31 -3.17", "Pd -8.04 1.48 -3.17", "Pd -2.60 1.50 -3.17", "Pd 0.16 -0.10 -5.34", "Pd -1.19 -2.47 -5.38", "Pd -2.56 -0.11 -5.38", "Pd -6.69 -0.91 -3.15", "Pd 2.94 -3.29 -3.15"]}, "run_times": ["the ground state of a slab in VASP, in PBEsol and then RPBE and then r²SCAN (91 atoms): 2,345 s on 16 vCPUs (Intel Xeon).", "a core hole of a slab in VASP, in PBEsol and then RPBE and then r²SCAN, 5 runs (91 atoms): 1,804 to 2,611 s each on 16 vCPUs (AMD EPYC, Intel Xeon)."]}